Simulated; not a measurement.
{"formula": "LaVO3", "space_group": "P2_1/c", "property": "a calculation that gave no result", "of": {"calculation": "spin-polarised G₀W₀", "settings": {"start": "r²SCAN+U"}}, "method": {"name": "spin-polarised G₀W₀, for the crystal as relaxed in r²SCAN+U (U = 1 eV on V)", "program": "VASP 6.6.1"}, "notes": ["The remaining notes are on the crystal's structure and ground state.", "In our tests on oxides, the gap in r²SCAN with a U missed measured ones by 0.5 eV on average, and was about as often too wide as too narrow.", "r²SCAN+U can choose the wrong magnetic order, or give one to a crystal that really has none.", "With a U, an order of the d orbitals can distort a crystal far more than it really does."], "caution": "The crystal's structure or ground state is in some doubt; see the notes after the results.", "structure": {"cell": {"a": 5.558, "b": 5.501, "c": 9.679, "beta": 124.84}, "sites": [["La", "4e", 0.2464, 0.0289, 0.7505], ["V", "2a", 0, 0, 0], ["V", "2d", 0.5, 0, 0.5], ["O", "4e", 0.1757, 0.2186, 0.4593], ["O", "4e", 0.2363, 0.7179, 0.4581], ["O", "4e", 0.3293, 0.0133, 0.2534]], "relaxed_in": "r²SCAN+U (U = 1 eV on V)", "starting_structure": "a measured one from the Crystallography Open Database"}, "ground_state": {"method": "r²SCAN+U", "program": "our DFT code", "energy_above_hull_meV_per_atom": 0, "magnetic_order": "antiferromagnetic"}, "notes_on_the_results": {"notes": ["In VASP the d electrons didn't stay in the orbitals that they fill in the ground state.", "The remaining notes are on the crystal's structure and ground state.", "The crystal's structure is within 0.1 Å of space group Pnma.", "The crystal's relaxation began in space group Pnma with 20 atoms in the primitive cell, and didn't keep that symmetry.", "The lowest calculated mixture of competing phases rests on the fitted energy of V, with which that metal's compounds are usually off by 0.1 eV for each of its atoms, and seldom by over 0.3. Alloys and other metal-rich compounds of V are left out in r²SCAN+U, and one of them might lower the mixture."]}, "run_times": {"this_calculation": ["VASP, G₀W₀@r²SCAN+U quasiparticle energies with their ground state (20 atoms, 2 k-points, 640 bands, 100 eV screening cutoff, spin-polarised): 4.3 min on 16 vCPUs (Intel Xeon)."]}}